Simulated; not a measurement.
{"formula": "Ba2CuTeO6", "space_group": "C2/m", "property": "the electronic and static permittivities, Born charges and optical vibrations at Γ", "method": {"name": "the dielectric response, starting from the crystal as relaxed in RPBE", "program": "our DFT code", "run_in": "RPBE", "as_run": ["Our DFT code calculated the response to a field and the vibrations at Γ by perturbation theory in RPBE, for the relaxed crystal, in its magnetic order and averaged over that order's domains."], "by_quantity": ["birefringence: RPBE, of the electrons alone, at long wavelengths; in size", "refractive index: RPBE, of the electrons alone, at long wavelengths"], "in_general": "Perturbation theory gives the electronic permittivity and, except in most magnets, the Born charges. Where it can't take the ground state's functional, another stands in. Harmonic vibrations give the ions' part. Against measurements, r²SCAN's electronic permittivity was typically 5% off (HSE06's 2%), at worst 31% high or 66% low, and the top frequency 3%. Across 120 crystals, r²SCAN's static permittivity was typically 4% off below 20, and 21% above. Our DFT code gives the electrons' response and force constants. A repeat uses VASP. Our own scripts take slopes where runs give only forces or Berry phases, impose symmetry and sum rules, find the modes, and apply Gonze and Lee's formulas.", "caveats": ["In our tests r²SCAN's ε∞ was 7% above measurement in GaAs, but 29% in Cu₂O, whose band edge has d states."]}, "notes": ["Our DFT code calculated the response to a field and the vibrations at Γ by perturbation theory in RPBE, for the relaxed crystal, in its magnetic order and averaged over that order's domains."], "caution": "Some of these results are doubtful; see the notes after them.", "structure": {"cell": {"a": 11.142, "b": 5.766, "c": 10.312, "beta": 104.64}, "sites": [["Ba", "4i", 0.1361, 0, 0.3986], ["Ba", "4i", 0.2767, 0, 0.8557], ["Cu", "4i", 0.4239, 0, 0.2125], ["Te", "2a", 0, 0, 0], ["Te", "2d", 0, 0.5, 0.5], ["O", "4i", 0.1433, 0, 0.1522], ["O", "4i", 0.3582, 0, 0.583], ["O", "8j", 0.0902, 0.2468, 0.9224], ["O", "8j", 0.0818, 0.2693, 0.6353]], "relaxed_in": "RPBE", "starting_structure": "a calculated one from the Open Quantum Materials Database"}, "values": {"electronic_permittivity": 5.37, "static_permittivity": 16.9, "refractive_index": 2.317, "birefringence": 0.531, "lowest_optical_vibration_at_Γ_in_cm⁻¹": 38, "highest_vibration_at_Γ_without_the_longitudinal_shift_in_cm⁻¹": 617, "highest_vibration_at_Γ_with_the_longitudinal_shift_in_cm⁻¹": 633}, "notes_on_the_results": {"notes": ["Electronic permittivity ε∞, with the ions held: 5.88 along b, and from 3.92 to 6.31 in the plane of a and c, with a mean of 5.37. Well below the gap and above the vibrations, the mean gives a refractive index of 2.317, and the birefringence is 0.531. In RPBE, whose gaps are usually too narrow, the least direct gap is only 0.86 eV, so the index and the figures that follow from it may be too large. In our tests r²SCAN's ε∞ was 7% above measurement in GaAs, but 29% in Cu₂O, whose band edge has d states.", "Born charges in e, as means over directions, with their range over an element's sites: Ba +2.84 to +2.85, Cu +1.66, Te +4.22 to +5.57, O −2.32 to −1.84.", "Static permittivity, with the ions free and the cell held: 19.2 along b, and from 13.9 to 17.7 in the plane of a and c, with a mean of 16.9. Of the 11.5 that the ions add to the mean, 2.18 comes from the vibration at 94 cm⁻¹ (kinetic energy 51% Ba, 21% Te and 19% O), 1.55 from that at 110 cm⁻¹ (45% Ba, 26% Cu, 16% O and 14% Te) and 1.22 from that at 79 cm⁻¹ (72% Ba and 13% Te). The polar vibrations' mean frequency, weighted by what each adds and taken over inverse squares, is 124 cm⁻¹. That leaves out those under 79 cm⁻¹, which together add only 0.10.", "Optical vibrations at Γ, without the longitudinal shift, run from 38 to 617 cm⁻¹, and number 57. The lowest one's kinetic energy is 58% Ba, 25% Te and 16% O, and the highest one's 99% O. With the field that a long polar wave brings, the highest frequency in any direction is 633 cm⁻¹, and that vibration's kinetic energy is 85% O and 15% Te."], "on_the_method": {"caveats": ["In RPBE, whose gaps are usually too narrow, the least direct gap is only 0.86 eV, so the index and the figures that follow from it may be too large."]}}, "run_times": {"this_calculation": ["Our DFT code, RPBE DFPT Γ-point phonons, permittivity and Born charges with their ground state (40 atoms, 45 k-points, 96-point k-mesh for the field's response in a reduced basis, spin-polarised): 2.4 h on 32 vCPUs (AMD EPYC)."]}}